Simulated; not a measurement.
{"formula": "Hg3UBr6", "space_group": "Pnnm", "property": "electric field gradients and quadrupole couplings", "method": {"name": "r²SCAN+rVV10", "program": "dft", "known_error": "These runs use the DFT code's usual PAW data, as the ground state did."}, "notes": ["The gradients are for atoms at rest. Vzz is the tensor's principal value of largest size. A coupling is the size of eQVzz/h, for the isotope's tabulated quadrupole moment Q (Stone, IAEA, INDC(NDS)-0833, 2021). A site's number counts its element's sites in the structure's order.", "Spin–orbit coupling is left out, which can move the gradients at and beside Hg and U. In our tests it moved some heavy elements' by next to nothing, and Bi's in Bi₂Se₃ by over half.", "The gradients are those of the magnetic state, whose order, uneven filling of the orbitals or slight distortion can give a site a gradient or an asymmetry that the structure's symmetry forbids. Where it makes a site's atoms differ, the largest is given. An NQR line leaves out the hyperfine field of that order, which would split it.", "The remaining notes are on the crystal's structure and ground state.", "A partly filled 5f shell has several states in r²SCAN, and a calculation can end in one that is up to 0.1 eV per atom above the lowest, with another gap and another ranking of the magnetic orders.", "The ground state's moments on uranium are the spins alone, without the orbital moments that spin–orbit coupling brings. The real moments on uranium, and their order, may be quite different, or they may vanish.", "The ground state's band edges weren't searched for again with spin–orbit coupling, so its gap with that may be too wide. The ground state's two gaps alone don't show whether spin–orbit coupling has inverted the bands.", "r²SCAN+rVV10 can give a metal moments that are too large, or that the real one lacks, and can choose the wrong order."], "caution": "Some of these results are doubtful; see the notes after them.", "values": {"sites": {"Hg1": {"Vzz_1e21_V_per_m2": -37.1, "asymmetry": 0.17, "Vzz_axis": "along a (towards a neighbouring Hg)", "isotope": "201Hg", "quadrupole_coupling_size_MHz": 348, "highest_NQR_line_MHz": 175}, "Hg2": {"Vzz_1e21_V_per_m2": -35.4, "asymmetry": 0.14, "Vzz_axis": "along a (towards a neighbouring Hg)", "isotope": "201Hg", "quadrupole_coupling_size_MHz": 331, "highest_NQR_line_MHz": 166}, "U": {"Vzz_1e21_V_per_m2": null}, "Br1": {"Vzz_1e21_V_per_m2": 9.56, "asymmetry": 0.27, "isotope": "79Br", "quadrupole_coupling_size_MHz": 71.3, "highest_NQR_line_MHz": 36.1}, "Br2": {"Vzz_1e21_V_per_m2": -8.62, "asymmetry": 0.86, "isotope": "79Br", "quadrupole_coupling_size_MHz": 64.3, "highest_NQR_line_MHz": 35.9}}}, "structure": {"cell": {"a": 8.101, "b": 8.986, "c": 9.698}, "sites": [["Hg", "2a", 0, 0, 0], ["Hg", "4g", 0.3326, -0.0019, 0], ["U", "2b", 0, 0, 0.5], ["Br", "4g", 0.1899, 0.5948, 0], ["Br", "8h", 0.0717, 0.7984, 0.3023]], "relaxed_in": "r²SCAN+rVV10", "starting_structure": "a calculated one from the Alexandria database"}, "ground_state": {"method": "r²SCAN+rVV10", "program": "dft", "energy_above_hull_meV_per_atom": 68, "magnetic_order": "antiferromagnetic", "kind_of_order_is_decided_in_this_method": false}, "notes_on_the_results": {"notes": ["In 10²¹ V/m², Vzz comes out as −6.87 (asymmetry 0.33) at U. That isn't given as a value, since the f shell may be partly filled, and this calculation can't be relied on for which of its orbitals are filled.", "At Br1 and Br2, a coarser mesh of k-points may change the gradient by up to a quarter, or by 0.04 × 10²¹ V/m² where it is small.", "We haven't compared a gradient at Hg1 and Hg2 with measurement, so the known error doesn't cover it.", "Where the asymmetry is near 1, Vzz's sign and axis say little.", "The remaining notes are on the crystal's structure and ground state.", "The magnetic order is undecided, since the lowest states are too close to rank with confidence.", "r²SCAN puts the filled 5f levels of uranium too high and the empty ones too low, which can close a gap. Such salts are usually insulators, so the real crystal may well have a gap."]}, "run_times": {"this_property": ["r²SCAN+rVV10 single point with electric field gradients (40 atoms, 80 k-points, spin-polarised): 7.4 min on 16 vCPUs (Intel Xeon).", "r²SCAN+rVV10 single point with electric field gradients on a coarser k-mesh as a check (40 atoms, 48 k-points, spin-polarised): 3.9 min on 16 vCPUs (Intel Xeon).", "Together these used 3.0 vCPU-hours."]}}